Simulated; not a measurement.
{"formula": "HfZr2NiRh2In3", "space_group": "Amm2", "property": "electric field gradients and quadrupole couplings", "method": {"name": "r²SCAN", "program": "our DFT code", "known_error": "In our tests on 74 crystals, 83 quadrupole couplings of various elements lay typically 10% from the measured ones, and within 25% four times in five, though small ones can be far off."}, "notes": ["The gradients are for atoms at rest. Vzz is the tensor's principal value of largest size. A coupling is the size of eQVzz/h, for the isotope's tabulated quadrupole moment Q (Stone, IAEA, INDC(NDS)-0833, 2021). A site's number counts its element's sites in the structure's order.", "Spin–orbit coupling is left out, which can move the gradients at and beside Hf and In. In our tests it moved some heavy elements' by next to nothing, and Bi's in Bi₂Se₃ by over half.", "The gradient at Ni is less sure than the known error says. In our repeats of gradients over 0.3 × 10²¹ V/m² that passed our other checks, our DFT code's and VASP's sizes differed by over a quarter at 17 of 48 sites of Ni and 12 of 44 of Ir, against 4% of all others."], "caution": "Some of these results are doubtful; see the notes after them.", "values": {"sites": {"Hf": {"Vzz_1e21_V_per_m2": 14.8, "asymmetry": 0.12, "isotope": "177Hf", "quadrupole_coupling_size_MHz": 1203, "highest_NQR_line_MHz": 257}, "Zr": {"Vzz_1e21_V_per_m2": 4.54, "asymmetry": 0.21, "isotope": "91Zr", "quadrupole_coupling_size_MHz": 19.3, "highest_NQR_line_MHz": 5.75}, "Ni": {"Vzz_1e21_V_per_m2": 3.36, "asymmetry": 0.14, "isotope": "61Ni", "quadrupole_coupling_size_MHz": 13.2, "highest_NQR_line_MHz": 6.6}, "Rh": {"Vzz_1e21_V_per_m2": 15.0, "asymmetry": 0.04}, "In1": {"Vzz_1e21_V_per_m2": 7.72, "asymmetry": 0.47, "Vzz_axis": "along a", "isotope": "115In", "quadrupole_coupling_size_MHz": 144, "highest_NQR_line_MHz": 23.6}, "In2": {"Vzz_1e21_V_per_m2": 7.49, "asymmetry": 0.34, "Vzz_axis": "along a", "isotope": "115In", "quadrupole_coupling_size_MHz": 140, "highest_NQR_line_MHz": 23.1}}}, "structure": {"cell": {"a": 3.361, "b": 12.975, "c": 7.537}, "sites": [["Hf", "2a", 0, 0, 0], ["Zr", "4d", 0, 0.2006, 0.3995], ["Ni", "2a", 0, 0, 0.5991], ["Rh", "4e", 0.5, 0.1653, 0.098], ["In", "2b", 0.5, 0, 0.3386], ["In", "4e", 0.5, 0.1302, 0.73]], "relaxed_in": "r²SCAN", "starting_structure": "a calculated one from the Open Quantum Materials Database"}, "ground_state": {"method": "r²SCAN", "program": "our DFT code", "energy_above_hull_meV_per_atom": 4, "magnetic_order": "none"}, "notes_on_the_results": {"notes": ["By Löwdin's projections, In1's p orbital along the axis of Vzz holds 0.78 electrons, and the two across it 0.88 each on average; In2's p orbital along the axis of Vzz holds 0.77 electrons, and the two across it 0.88 each on average. These counts move charge from anions to cations, so they compare only between sites with like neighbours, and to about 0.03 electron. In our tests an imbalance of under 0.2 electron followed the gradient poorly.", "At Hf, Zr, Ni and Rh, a coarser mesh of k-points may change the gradient by up to a quarter, or by 0.04 × 10²¹ V/m² where it is small."]}, "run_times": {"this_property": ["Our DFT code, r²SCAN single point with electric field gradients, 2 runs (9 atoms): 33 s (1,248 k-points) and 56 s (2,496 k-points) on 16 vCPUs (AMD EPYC).", "Our DFT code, r²SCAN single point (9 atoms, 540 k-points): 67 s on 4 vCPUs (AMD EPYC).", "Together these used 28 vCPU-minutes."]}}